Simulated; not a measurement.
{"formula": "Rb3(CO3)F", "space_group": "R-3c", "property": "lattice thermal conductivity", "of": {"temperature_K": 600}, "method": {"name": "the phonons' Boltzmann equation with three-phonon, four-phonon and isotope scattering, and wave-like tunnelling between branches, on forces from r²SCAN", "program": "The DFT code, phono3py 4.13 and FourPhonon 1.3, with our own scripts for the force constants", "known_error": "In our tests near 300 K, some in PBEsol, crystals that were too anharmonic for this method or had imaginary modes came out at 0.3 to 4 times the measured value."}, "notes": ["Wavevectors q are in the reciprocal axes of the conventional cell.", "The remaining notes are on the crystal's structure and ground state.", "The gap in r²SCAN is typically 20 to 30% too narrow, by our tests."], "caution": "Some of these results are doubtful; see the notes after them.", "structure": {"cell": {"a": 7.809, "c": 17.018}, "sites": [["Rb", "18e", 0.4283, 0, 0.25], ["C", "6a", 0, 0, 0.25], ["O", "18e", 0.8339, 0, 0.25], ["F", "6b", 0, 0, 0]], "relaxed_in": "r²SCAN", "starting_structure": "a measured one from the Crystallography Open Database"}, "values": {"conductivity_W_per_m_K": null}, "ground_state": {"method": "r²SCAN", "program": "dft", "energy_above_hull_meV_per_atom": 6, "magnetic_order": "none"}, "notes_on_the_results": {"notes": ["The conductivity isn't settled, since at 600 K the calculated widths of its phonons are on average 68.1% of their frequencies, counting none as over 100%, and we trust this perturbation theory only up to 8%. Without four-phonon scattering, whose calculated rates are unsure once they are so high, the mean width would be 18.7%. The fitted force constants give no imaginary phonon.", "The solution itself came to 0.78 W/(m K), as a mean over directions. That and the figures below may be far off, and count as no values. In our tests, crystals that were too anharmonic mostly came out at 0.4 to 0.9 times their measured conductivities, but CuI at 4 times. The force constants were fitted to the forces in 84 randomly displaced supercells, with Born charges found by perturbation theory with r²SCAN.", "By direction, the solution came to 1.10 W/(m K) in the plane of a and b, and 0.14 along c.", "The heat capacity is 1.99 MJ/(m³ K). In displacements as large as classical thermal motion's, the cubic forces are 23% of the harmonic ones. The strongest bonds set that figure, which says little of a loosely held atom. Over all the modes, most of which carry little heat, the phonons' widths are on average 68.1% of their frequencies, and would be 18.7% without four-phonon scattering. Four-phonon collisions make 59% of the scattering of those that carry the heat.", "Half of the heat is carried by phonons below 48 cm⁻¹, and nine tenths below 214, in a spectrum that reaches 1436 and whose widest gap runs from 263 to 676. Half is carried by free paths of over 0.20 nm, in modes that hold 2.1% of the heat capacity. Half is carried by phonons that are faster than 1.5 km/s, and half by those that live longer than 0.18 ps. These medians follow whichever modes still carry the heat, so more scattering can raise them. Those figures are of the mean over directions. In the worst one, half of the heat is carried by modes that hold 1.3% of the heat capacity, and the carriers' velocities have a median component that way of 0.88 km/s, and their lifetimes a median of 0.15 ps. In the best, those are 0.98%, 1.1 km/s and 0.19 ps.", "By frequency, in steps of 25 cm⁻¹ from zero, the shares of the heat are 37, 14, 16, 8, 1, 2, 5, 1, 6 and 6%, with 3% above 250. By branch, counted from the lowest at each wavevector, the first 6 carry 7, 33, 6, 3, 3 and 2%, and the other 42 together 45%.", "These are the 8 modes with the largest shares of the heat on this mesh of 441 wavevectors, each with its number of equivalent wavevectors, its frequency, speed and lifetime, and their joint share: branch 2 at q = (1/7, 0, 0), ×6, 14 cm⁻¹, 1.9 km/s, 3.3 ps, 10.9%; branch 2 at q = (1/7, 0, 1/3), ×6, 17 cm⁻¹, 1.6 km/s, 2.4 ps, 4.9%; branch 2 at q = (0, 1/7, 1/3), ×6, 18 cm⁻¹, 1.8 km/s, 1.7 ps, 4.3%; branch 3 at q = (1/7, 0, 0), ×6, 24 cm⁻¹, 3.2 km/s, 0.31 ps, 2.8%; branch 2 at q = (1/7, 1/7, 0), ×6, 23 cm⁻¹, 1.6 km/s, 1.4 ps, 2.5%; branch 1 at q = (0, 1/7, 1/3), ×6, 16 cm⁻¹, 1.6 km/s, 1.2 ps, 2.3%; branch 1 at q = (0, 0, 1/3), ×2, 11 cm⁻¹, 1.6 km/s, 2.6 ps, 2.1%; branch 2 at q = (0, 0, 1/3), ×2, 11 cm⁻¹, 1.6 km/s, 2.6 ps, 2.1%. The modes nearest Γ also stand for the longer waves that the mesh misses, so their shares, and those of the lowest frequencies, depend on the mesh. The four-phonon rates are sampled at random, so the lifetime and share of a mode that is scattered mostly that way can be far off.", "It would be 48% higher without four-phonon scattering, the same with one isotope of each element, and the same by relaxation times. Tunnelling between modes gives 95% of it, or 0.74 W/(m K), which is left out of the shares of the heat above. In grains of 100 nm, whose walls scatter every phonon, it is 0.78 W/(m K), or 100% as much. That includes 0.74 W/(m K) of tunnelling, which was calculated again with the walls' scattering added to the modes' widths. Of the heat in those grains, tunnelling aside, half is carried below 50 cm⁻¹ and nine tenths below 216, and the lowest three branches carry 46%. With tunnelling, the conductivity within such a grain is 1.10 W/(m K) along a, 1.10 along b and 0.14 along c. Tunnelling isn't calculated again for the mean values without four-phonon scattering and with one isotope of each element, but is held at 0.74 W/(m K).", "By the fitted force constants, the lowest optical mode at Γ is 43 cm⁻¹, with 97% of its kinetic energy on Rb; and the lowest mode of the waves that double the cell, at q = (1/2, 0, 1/2), is 30 cm⁻¹, with 78% of its kinetic energy on Rb and 18% on O. Under 40 cm⁻¹ the fit can be off by tens of cm⁻¹, and can hide a weak instability. A mode can be low because its atoms are heavy, so these shares needn't show which atom is held most loosely.", "At 600 K its phonons are strongly damped. Heat then also shifts their frequencies, which is left out, and can change the value by a third or more. The widths and the four-phonon share may be too high, and the conductivity too low, since the crystal has stiff bonds, with phonons up to 1436 cm⁻¹, and where such bonds swing, as in a molecular ion, this method can overstate four-phonon scattering.", "A separate calculation of its harmonic spectrum, by frozen waves, found no imaginary mode at its own wavevectors."]}, "run_times": {"this_property": ["Drawing of randomly displaced supercells: 1 s on 4 vCPUs (AMD EPYC).", "r²SCAN single point, 62 runs: from 7 s (64 atoms, 4 k-points) to 17 s (80 atoms, 6 k-points) on 16 vCPUs (AMD EPYC), summing to 11 min.", "r²SCAN single point, 26 runs: from 12 s (64 atoms, 2 k-points) to 21 s (48 atoms, 4 k-points) on 4 vCPUs (AMD EPYC), summing to 6.8 min.", "r²SCAN DFPT permittivity and Born charges with their ground state (16 atoms, 50 k-points, further k-points of its own for the field's response): 10 s on 16 vCPUs (AMD EPYC).", "phono3py and FourPhonon, phonon Boltzmann transport with three-phonon scattering and randomly sampled four-phonon processes, after a fit of force constants to given forces (16 atoms, 441 three-phonon q-points): 2.7 min on 16 vCPUs (AMD EPYC).", "Together these used 4.2 vCPU-hours."]}}